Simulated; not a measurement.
{"material": "amorphous SiO₂/largely crystalline HfO₂ with an oxide layer of 75% Tb and 25% Y", "family": "dipole layers between amorphous silica and largely crystalline hafnia", "design": {"dopant": "Tb", "codopant": "Y", "share": 25}, "added_cations_1e14_per_cm2": {"Tb": 5.44, "Y": 1.81}, "method": "Learned potentials made this structure. NEP89 quenched the two films, and PET-MAD relaxed them, and then, with every mass set to 25 u, melted the middle of the stack at 5000 K, held it at 3200 K for 4.5 ps, cooled it to 1400 K in 9 ps and then to 100 K, and relaxed it. r²SCAN in our DFT code at 500 eV (PAW, Γ point, dipole correction) then relaxed it for up to 12 steps, towards 0.12 eV/Å. Atoms tagged 0 stayed where the potentials put them, and those tagged 2 moved as one body. The undoped stacks' and crystalline oxides' values were calculated beforehand in our DFT code, with the same PAW files. A threshold shift is the vacuum step of a blank, which is the same stack with a layer of HfO₂, less this stack's. The learned potential is poor for open 4f shells, so it melted Y in place of Tb, and only the DFT relaxation tells the two apart. There Tb is trivalent, with its 4f electrons held in the core, so their levels are left out of the gap.", "check_against_measurements": "This method missed its check: for six elements, differences between mean shifts were 0.32 V off, where 0.25 was allowed and predicting no change gives 0.44. That supports a large change's direction, and not its size. The other quantities are unchecked. No measured shift was compared for Tb. Measured with Y alone, in other stacks: −0.14 V for 0.1 nm of its oxide, and −0.22 V for 0.7 nm (Zheng et al., IEEE Transactions on Electron Devices, 2022).", "limits": "There is no silicon channel, gate metal or fixed charge, and the layer was put at the interface by hand. The potentials have no explicit long-range electrostatics. PET-MAD's energies favour large dipoles more than r²SCAN's do, so it probably exaggerates differences between layers. The slab's free faces can set its gap. The melt's height is fixed by an assumed volume for each oxide, which the added thickness mostly repeats.", "note": "This is one small glass. Its step scatters from glass to glass by 0.6 to 1.2 V, depending on the layer, so only the mean of many is a prediction. A state's shares are as our DFT code divides it among the atoms, and another division would give other shares.", "caution": "Some of these results are doubtful; see the notes after them.", "zero_of_the_shifts": "The blank only adds HfO₂ to HfO₂, which should shift nothing, yet its vacuum step lies 0.26 ± 0.05 V from that of the stack with no layer, for an unknown cause. So the zero of these shifts is unsure by about that much, and those from the blank were mostly more negative than the measured ones.", "threshold_shift_of_all_cells_V": {"mean": -0.45, "standard_error": 0.07, "cells": 126, "mean_from_the_stack_with_no_layer": -0.193}, "r2SCAN": {"vacuum_step_hafnia_less_silica_eV": -0.868, "slab_gap_eV": 4.332, "highest_filled_state_shares": {"O": 0.95, "Si": 0.0, "Hf": 0.05, "Tb": 0.0, "Y": 0.0}, "lowest_empty_state_shares": {"O": 0.57, "Si": 0.02, "Hf": 0.14, "Tb": 0.21, "Y": 0.06}, "threshold_shift_V": -1.076, "largest_force_left_eV_per_angstrom": 0.058, "dopants": {"Tb": {"effective_coordination_number": 5.22, "oxygen_bond_angstrom": 2.261, "share_of_its_oxygens_on_Si": 0.57, "share_of_its_oxygens_on_Hf": 0.35}, "Y": {"effective_coordination_number": 4.82, "oxygen_bond_angstrom": 2.226, "share_of_its_oxygens_on_Si": 0.22, "share_of_its_oxygens_on_Hf": 0.56}}, "Si_O_Si_bridges": 43, "oxygens_on_one_Si": 10, "O_O_bonds": 0}, "structure_from_the_learned_potentials": {"cell_angstrom": [10.5, 10.5, 29.0], "elements": "O O O O O Si Si O Si Si Si Si O O O O O O Si O O O Si O Si Si O Si Si O O O O O O Si O O O O Si O O O O Si Si Si O O O Si Si Si O O O O O O O Si O O O Si O O Si Si O O Hf Hf O Hf Hf O Hf O O O O O Hf O O O O Hf O O Hf Hf Hf Hf Hf O Hf O O Hf Hf O O O O O O O O Hf O O Hf O Hf O O O O O Hf O O Hf O O O O O Hf O O O O Hf O Hf O O O Hf O O Tb Y Tb O O O O Tb Tb Tb O O Y O O O Tb O O", "tags": "11100010101011010011110001001100010111001110101101010011110111000111000021212112221112111112212111112221211122222222222121111112212221112112122211111111111111111111", "positions_angstrom": [[7.277, 0.757, 9.654], [1.196, 7.843, 9.601], [10.223, 8.725, 12.494], [3.056, 2.138, 5.164], [9.836, 2.84, 7.456], [6.588, 8.017, 8.413], [9.302, 7.627, 13.305], [6.633, 6.939, 7.209], [2.737, 8.234, 9.205], [5.746, 5.693, 6.721], [6.643, 4.072, 12.386], [9.728, 3.36, 5.902], [9.087, 9.589, 10.348], [5.168, 4.402, 12.832], [7.892, 8.933, 8.259], [2.336, 0.214, 11.066], [4.562, 0.267, 6.331], [6.863, 2.815, 7.397], [7.796, 6.537, 10.839], [1.58, 2.443, 12.168], [6.857, 2.427, 11.781], [6.693, 7.31, 9.893], [1.737, 2.535, 5.997], [1.404, 1.349, 7.074], [3.181, 6.99, 6.577], [0.311, 6.46, 9.758], [0.522, 5.616, 8.406], [4.098, 9.515, 7.198], [9.372, 9.957, 11.885], [0.852, 0.764, 14.178], [2.936, 9.624, 8.349], [5.341, 8.984, 8.087], [10.031, 4.957, 6.027], [10.224, 0.849, 11.739], [1.696, 6.51, 6.175], [1.16, 1.325, 11.072], [3.681, 8.563, 10.493], [2.294, 7.307, 12.501], [3.284, 7.019, 8.211], [5.412, 4.876, 8.082], [3.739, 9.934, 11.385], [0.692, 1.712, 9.556], [8.061, 7.245, 12.304], [1.871, 3.975, 6.766], [7.266, 5.035, 11.184], [6.883, 3.196, 5.802], [1.285, 6.049, 12.569], [1.368, 2.254, 13.828], [3.531, 8.483, 6.075], [1.924, 4.972, 13.536], [0.426, 2.668, 5.042], [3.151, 8.05, 13.655], [5.512, 3.273, 8.197], [0.095, 1.511, 8.029], [9.214, 6.596, 10.02], [8.93, 8.216, 14.736], [0.887, 5.658, 11.057], [10.373, 6.368, 13.451], [6.562, 4.777, 5.672], [5.027, 0.428, 11.099], [8.207, 10.38, 12.916], [8.409, 10.233, 9.032], [9.449, 0.382, 7.931], [4.343, 6.039, 5.996], [8.344, 2.953, 5.194], [6.148, 1.512, 10.578], [5.458, 2.672, 9.682], [4.271, 7.181, 14.471], [0.892, 5.282, 6.867], [4.426, 1.811, 5.955], [4.299, 2.592, 7.378], [5.72, 2.302, 5.107], [7.422, 1.785, 23.528], [0.427, 2.783, 19.805], [2.169, 0.641, 23.948], [0.426, 7.99, 19.724], [3.922, 1.792, 23.528], [5.714, 9.436, 20.288], [9.161, 0.204, 18.516], [2.166, 5.895, 23.956], [0.419, 3.045, 21.949], [9.169, 8.335, 23.897], [5.648, 6.888, 20.165], [9.132, 1.68, 20.009], [3.922, 2.844, 19.841], [5.674, 0.641, 23.951], [7.692, 3.987, 13.633], [4.199, 6.87, 17.982], [2.225, 1.68, 20.054], [7.407, 2.772, 19.811], [9.205, 10.429, 16.5], [0.417, 5.57, 22.141], [3.917, 7.045, 23.526], [2.155, 0.204, 18.635], [9.17, 9.702, 22.419], [5.652, 5.486, 18.716], [7.456, 8.015, 19.806], [3.943, 4.288, 18.423], [9.139, 5.427, 18.457], [9.187, 6.914, 19.986], [9.167, 5.893, 23.958], [0.419, 1.788, 23.529], [5.671, 9.706, 22.423], [5.685, 4.194, 20.327], [5.669, 5.897, 23.955], [2.146, 9.408, 20.282], [3.956, 9.434, 18.461], [2.137, 4.185, 20.257], [7.422, 0.32, 22.13], [5.669, 3.083, 23.903], [9.17, 3.08, 23.911], [2.168, 9.709, 22.419], [2.166, 8.336, 23.891], [0.418, 8.296, 21.939], [7.42, 7.042, 23.528], [0.418, 0.323, 22.133], [9.169, 4.452, 22.436], [7.429, 3.043, 21.95], [5.666, 8.337, 23.897], [2.505, 10.477, 16.574], [3.92, 8.297, 21.939], [0.34, 6.586, 18.103], [2.106, 5.352, 18.376], [2.227, 6.893, 19.799], [0.465, 4.083, 18.257], [5.745, 0.17, 18.626], [2.171, 8.428, 14.898], [7.424, 8.292, 21.941], [3.918, 5.569, 22.142], [5.675, 1.65, 20.058], [3.923, 0.323, 22.135], [5.669, 4.457, 22.433], [2.171, 3.082, 23.903], [0.44, 1.324, 18.308], [9.122, 4.2, 20.17], [7.194, 4.075, 18.238], [0.418, 7.044, 23.525], [0.548, 9.314, 18.189], [3.933, 8.01, 19.871], [9.168, 0.636, 23.949], [9.21, 9.428, 20.191], [7.421, 5.569, 22.142], [2.166, 4.456, 22.432], [3.921, 3.045, 21.946], [7.389, 1.416, 18.149], [0.374, 5.011, 15.38], [4.074, 1.566, 16.0], [3.882, 4.78, 14.574], [7.612, 1.591, 14.997], [0.045, 3.152, 14.255], [7.356, 6.591, 18.267], [3.8, 9.403, 12.938], [7.544, 9.973, 15.307], [8.764, 2.064, 13.302], [0.604, 9.777, 15.684], [5.434, 10.197, 16.282], [2.733, 2.642, 14.618], [7.338, 3.463, 16.01], [5.192, 3.488, 15.83], [7.374, 9.378, 18.303], [4.001, 1.495, 18.176], [3.892, 8.51, 16.438], [2.281, 5.274, 16.346], [9.004, 4.907, 16.446]]}, "structure_after_r2SCAN": {"cell_angstrom": [10.5, 10.5, 29.0], "elements": "O O O O O Si Si O Si Si Si Si O O O O O O Si O O O Si O Si Si O Si Si O O O O O O Si O O O O Si O O O O Si Si Si O O O Si Si Si O O O O O O O Si O O O Si O O Si Si O O Hf Hf O Hf Hf O Hf O O O O O Hf O O O O Hf O O Hf Hf Hf Hf Hf O Hf O O Hf Hf O O O O O O O O Hf O O Hf O Hf O O O O O Hf O O Hf O O O O O Hf O O O O Hf O Hf O O O Hf O O Tb Y Tb O O O O Tb Tb Tb O O Y O O O Tb O O", "tags": "11100010101011010011110001001100010111001110101101010011110111000111000021212112221112111112212111112221211122222222222121111112212221112112122211111111111111111111", "positions_angstrom": [[7.3, 0.757, 9.593], [1.233, 7.861, 9.607], [10.33, 8.684, 12.408], [3.056, 2.138, 5.164], [9.836, 2.84, 7.456], [6.588, 8.017, 8.413], [9.421, 7.591, 13.248], [6.633, 6.939, 7.209], [2.767, 8.237, 9.206], [5.746, 5.693, 6.721], [6.798, 4.06, 12.241], [9.728, 3.36, 5.902], [9.114, 9.565, 10.311], [5.312, 4.372, 12.636], [7.892, 8.933, 8.259], [2.44, 0.268, 10.962], [4.562, 0.267, 6.331], [6.863, 2.815, 7.397], [7.861, 6.564, 10.796], [1.631, 2.512, 12.038], [7.004, 2.418, 11.68], [6.712, 7.333, 9.901], [1.737, 2.535, 5.997], [1.404, 1.349, 7.074], [3.181, 6.99, 6.577], [0.341, 6.484, 9.735], [0.522, 5.616, 8.406], [4.098, 9.515, 7.198], [9.481, 9.926, 11.824], [1.052, 0.756, 13.962], [2.936, 9.624, 8.349], [5.341, 8.984, 8.087], [10.031, 4.957, 6.027], [10.333, 0.803, 11.637], [1.696, 6.51, 6.175], [1.241, 1.349, 10.994], [3.765, 8.585, 10.444], [2.394, 7.271, 12.318], [3.284, 7.019, 8.211], [5.412, 4.876, 8.082], [3.812, 9.966, 11.317], [0.729, 1.764, 9.511], [8.146, 7.219, 12.281], [1.871, 3.975, 6.766], [7.404, 5.026, 11.042], [6.883, 3.196, 5.802], [1.378, 6.02, 12.467], [1.516, 2.276, 13.7], [3.531, 8.483, 6.075], [2.056, 4.947, 13.399], [0.426, 2.668, 5.042], [3.26, 7.999, 13.472], [5.512, 3.273, 8.197], [0.095, 1.511, 8.029], [9.257, 6.685, 9.965], [9.1, 8.201, 14.677], [0.908, 5.619, 10.984], [10.498, 6.344, 13.375], [6.562, 4.777, 5.672], [5.114, 0.44, 11.086], [8.338, 10.356, 12.864], [8.424, 10.221, 9.017], [9.449, 0.382, 7.931], [4.343, 6.039, 5.996], [8.344, 2.953, 5.194], [6.216, 1.522, 10.536], [5.471, 2.674, 9.679], [4.462, 7.181, 14.199], [0.892, 5.282, 6.867], [4.426, 1.811, 5.955], [4.299, 2.592, 7.378], [5.72, 2.302, 5.107], [7.65, 1.816, 23.223], [0.655, 2.846, 19.487], [2.397, 0.673, 23.643], [0.649, 8.046, 19.429], [4.149, 1.823, 23.223], [5.964, 9.473, 19.968], [9.393, 0.28, 18.235], [2.394, 5.926, 23.651], [0.646, 3.076, 21.644], [9.397, 8.366, 23.592], [5.88, 6.929, 19.91], [9.366, 1.735, 19.711], [4.154, 2.878, 19.545], [5.901, 0.673, 23.646], [7.86, 4.012, 13.473], [4.451, 6.936, 17.728], [2.455, 1.729, 19.752], [7.627, 2.814, 19.53], [9.449, 10.59, 16.231], [0.644, 5.602, 21.836], [4.144, 7.076, 23.221], [2.385, 0.255, 18.343], [9.397, 9.734, 22.114], [5.879, 5.541, 18.465], [7.679, 8.085, 19.499], [4.177, 4.353, 18.174], [9.34, 5.5, 18.188], [9.407, 6.975, 19.699], [9.394, 5.924, 23.654], [0.646, 1.819, 23.224], [5.898, 9.738, 22.118], [5.919, 4.222, 20.041], [5.896, 5.929, 23.65], [2.353, 9.457, 19.978], [4.169, 9.496, 18.2], [2.337, 4.226, 19.952], [7.649, 0.351, 21.826], [5.896, 3.115, 23.598], [9.397, 3.111, 23.606], [2.396, 9.74, 22.114], [2.393, 8.368, 23.586], [0.646, 8.328, 21.634], [7.647, 7.074, 23.223], [0.646, 0.355, 21.828], [9.396, 4.484, 22.131], [7.656, 3.074, 21.645], [5.893, 8.369, 23.592], [2.743, 10.478, 16.276], [4.147, 8.328, 21.634], [0.562, 6.637, 17.814], [2.347, 5.409, 18.135], [2.454, 6.955, 19.516], [0.703, 4.134, 17.888], [5.96, 0.219, 18.327], [2.289, 8.28, 14.738], [7.651, 8.323, 21.636], [4.146, 5.601, 21.838], [5.891, 1.685, 19.766], [4.15, 0.354, 21.83], [5.896, 4.489, 22.128], [2.398, 3.114, 23.598], [0.678, 1.39, 18.012], [9.372, 4.242, 19.867], [7.417, 4.143, 17.992], [0.645, 7.076, 23.22], [0.763, 9.374, 17.888], [4.17, 8.057, 19.584], [9.395, 0.668, 23.644], [9.424, 9.476, 19.882], [7.648, 5.6, 21.837], [2.394, 4.487, 22.127], [4.148, 3.076, 21.641], [7.604, 1.481, 17.867], [0.6, 5.0, 15.317], [4.333, 1.581, 15.701], [4.059, 4.819, 14.39], [7.68, 1.614, 14.824], [0.198, 3.128, 14.209], [7.567, 6.662, 17.994], [3.832, 9.434, 12.86], [7.72, 9.971, 15.21], [8.933, 2.065, 13.197], [0.795, 9.751, 15.47], [5.618, 10.221, 16.061], [2.911, 2.658, 14.43], [7.519, 3.515, 15.806], [5.384, 3.536, 15.634], [7.606, 9.435, 17.947], [4.223, 1.546, 17.874], [4.094, 8.533, 16.176], [2.585, 5.372, 16.136], [9.141, 5.008, 16.205]]}, "notes_on_the_results": {"known_limit": "Where our DFT code holds a lanthanide's 4f shell in the core, it uses pslibrary's PAW files with an added f projector. That projector was set by agreement with VASP, so a repeat in VASP isn't wholly independent. "}, "run_times": ["melt and quench of 2 cells with the learned potential PET-MAD, 64 runs (164 atoms): 2,499 to 4,549 s each on 4 vCPUs (AMD EPYC, Intel Xeon).", "r²SCAN relaxation in our DFT code, 127 runs (164 atoms): 147 to 1,082 s each on 16 vCPUs (AMD EPYC, Intel Xeon).", "HSE06 single point in our DFT code, 4 runs (164 atoms): 562 to 1,181 s each on 16 vCPUs (AMD EPYC, Intel Xeon)."]}